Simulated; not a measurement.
{"series": "on β-Si₃N₄(0001) with 6.0 NH₂ and 6.0 NH per nm²: MF₄ binds at N–H and loses F as HF", "what_changes": "the central atom M", "about": "These values are gathered from the members' own records, and the series may have further members that aren't given here. A pair of members is compared in the methods that have both. The methods disagree on it if two put it in opposite orders, each by more than any stated margin, and it's otherwise too close to tell if one is within that margin. Signs are counted likewise. A percentage is null where the mean size is within the margin. Agreement between methods doesn't show that they're right.", "quantities": [{"quantity": "the barrier from the lowest earlier minimum on the surface to the saddle, in eV", "methods_and_checks": ["Plane-wave PAW DFT on slabs in VASP 6.6.1, with no zero-point terms. A learned potential proposed the structures, r²SCAN+rVV10 converged them, and any other method is a single point on those. This sort of step missed our check against measurements. Against 4 measured apparent activation energies, of silanes with silica's OH and of water with Al–CH₃, with zero-point terms added, r²SCAN+rVV10 was off by 0.27 eV on average (31% of their mean size), and too low in 2. On the same structures the error was 0.26 eV (30%) in HSE06-D3(BJ), 0.28 eV (33%) in rev-vdW-DF2, 0.48 eV (56%) in RPBE. Of 5 differences over 0.3 eV between those cases, r²SCAN+rVV10 had the right sign in 3, and was off by 0.45 eV (55%) on average. One reference was measured in supercritical CO₂, and one is our slope through two measured rates. No barrier of a metal precursor, or on a nitride, was checked. As a rough test of energies, one molecule's ligand exchanges in r²SCAN+rVV10 released this share of a whole cycle's measured heat, which includes the film's condensation: 72% for Al₂O₃. These checks, and any counts of repeated searches, are from calculations in our DFT code, another code. On our DFT code's structures for 81 cases, VASP's barriers and energies differed from that code's by a mean 0.016 eV in r²SCAN+rVV10 (1.4% of their mean size), by 0.009 eV or less in HSE06-D3(BJ) and RPBE (under 1%), and by 0.031 eV in rev-vdW-DF2 (3%). In the 38 quickest of 64 cases that were repeated whole, r²SCAN+rVV10's values differed by a median 0.013 eV (1%). But three of those searches ended with another path or site, and had values up to fourfold, or 1.5 eV, apart. RPBE has no dispersion term, so can put a state that dispersion binds, as it does a large adsorbed molecule, far too high. The methods' agreement is therefore also counted without it. A value “on a cluster” is a hybrid's on the slab, corrected to the named method on a cluster that is cut from it, and so isn't independent of that hybrid's."], "members": [{"member": "Ge", "r²SCAN+rVV10": 1.03, "CCSD(T) on a cluster": 1.04, "HSE06-D3(BJ)": 0.97, "rev-vdW-DF2": 0.91, "RPBE": 0.85, "ωB97M-V on a cluster": 1.05}, {"member": "Si", "r²SCAN+rVV10": 1.1, "CCSD(T) on a cluster": 1.19, "HSE06-D3(BJ)": 1.08, "rev-vdW-DF2": 0.99, "RPBE": 0.93, "ωB97M-V on a cluster": 1.16}, {"member": "Ti", "r²SCAN+rVV10": 1.42, "CCSD(T) on a cluster": 1.43, "HSE06-D3(BJ)": 1.33, "rev-vdW-DF2": 1.3, "RPBE": 1.13, "ωB97M-V on a cluster": 1.44}], "agreement": {"margin": 0.03, "all methods but CCSD(T) on a cluster and RPBE and ωB97M-V on a cluster": {"on_each_member's_sign": {"agree": 3, "disagree": 0}, "on_each_pair's_order": {"agree": 3, "disagree": 0}}, "all methods": {"on_each_member's_sign": {"agree": 3, "disagree": 0}, "on_each_pair's_order": {"agree": 3, "disagree": 0}}, "HSE06-D3(BJ) against r²SCAN+rVV10": {"on_each_member's_sign": {"agree": 3, "disagree": 0}, "on_each_pair's_order": {"agree": 3, "disagree": 0}, "mean_difference": -0.0567, "mean_absolute_difference_as_percent_of_the_mean_size": 4.8, "mean_absolute_difference_in_changes_between_members_as_percent_of_their_mean_size": 17.9}, "rev-vdW-DF2 against r²SCAN+rVV10": {"on_each_member's_sign": {"agree": 3, "disagree": 0}, "on_each_pair's_order": {"agree": 3, "disagree": 0}, "mean_difference": -0.117, "mean_absolute_difference_as_percent_of_the_mean_size": 9.9, "mean_absolute_difference_in_changes_between_members_as_percent_of_their_mean_size": 2.6}, "CCSD(T) on a cluster against r²SCAN+rVV10": {"on_each_member's_sign": {"agree": 3, "disagree": 0}, "on_each_pair's_order": {"agree": 3, "disagree": 0}, "mean_difference": 0.0367, "mean_absolute_difference_as_percent_of_the_mean_size": 3.1, "mean_absolute_difference_in_changes_between_members_as_percent_of_their_mean_size": 20.5}, "RPBE against r²SCAN+rVV10": {"on_each_member's_sign": {"agree": 3, "disagree": 0}, "on_each_pair's_order": {"agree": 3, "disagree": 0}, "mean_difference": -0.213, "mean_absolute_difference_as_percent_of_the_mean_size": 18.0, "mean_absolute_difference_in_changes_between_members_as_percent_of_their_mean_size": 30.8}, "ωB97M-V on a cluster against r²SCAN+rVV10": {"on_each_member's_sign": {"agree": 3, "disagree": 0}, "on_each_pair's_order": {"agree": 3, "disagree": 0}, "mean_difference": 0.0333, "mean_absolute_difference_as_percent_of_the_mean_size": 2.8, "mean_absolute_difference_in_changes_between_members_as_percent_of_their_mean_size": 10.3}}}, {"quantity": "the largest rise on the whole way from the reactants to the products, any desorption included, in eV", "methods_and_checks": ["Plane-wave PAW DFT on slabs in VASP 6.6.1, with no zero-point terms. A learned potential proposed the structures, r²SCAN+rVV10 converged them, and any other method is a single point on those. This sort of step missed our check against measurements. Against 4 measured apparent activation energies, of silanes with silica's OH and of water with Al–CH₃, with zero-point terms added, r²SCAN+rVV10 was off by 0.27 eV on average (31% of their mean size), and too low in 2. On the same structures the error was 0.26 eV (30%) in HSE06-D3(BJ), 0.28 eV (33%) in rev-vdW-DF2, 0.48 eV (56%) in RPBE. Of 5 differences over 0.3 eV between those cases, r²SCAN+rVV10 had the right sign in 3, and was off by 0.45 eV (55%) on average. One reference was measured in supercritical CO₂, and one is our slope through two measured rates. No barrier of a metal precursor, or on a nitride, was checked. As a rough test of energies, one molecule's ligand exchanges in r²SCAN+rVV10 released this share of a whole cycle's measured heat, which includes the film's condensation: 72% for Al₂O₃. These checks, and any counts of repeated searches, are from calculations in our DFT code, another code. On our DFT code's structures for 81 cases, VASP's barriers and energies differed from that code's by a mean 0.016 eV in r²SCAN+rVV10 (1.4% of their mean size), by 0.009 eV or less in HSE06-D3(BJ) and RPBE (under 1%), and by 0.031 eV in rev-vdW-DF2 (3%). In the 38 quickest of 64 cases that were repeated whole, r²SCAN+rVV10's values differed by a median 0.013 eV (1%). But three of those searches ended with another path or site, and had values up to fourfold, or 1.5 eV, apart. RPBE has no dispersion term, so can put a state that dispersion binds, as it does a large adsorbed molecule, far too high. The methods' agreement is therefore also counted without it. A value “on a cluster” is a hybrid's on the slab, corrected to the named method on a cluster that is cut from it, and so isn't independent of that hybrid's."], "members": [{"member": "Ge", "r²SCAN+rVV10": 1.21, "CCSD(T) on a cluster": 1.04, "HSE06-D3(BJ)": 0.97, "rev-vdW-DF2": 0.99, "RPBE": 0.85, "ωB97M-V on a cluster": 1.05}, {"member": "Si", "r²SCAN+rVV10": 1.1, "CCSD(T) on a cluster": 1.19, "HSE06-D3(BJ)": 1.08, "rev-vdW-DF2": 0.99, "RPBE": 1.08, "ωB97M-V on a cluster": 1.16}, {"member": "Ti", "r²SCAN+rVV10": 1.7, "CCSD(T) on a cluster": 1.48, "HSE06-D3(BJ)": 1.45, "rev-vdW-DF2": 1.47, "RPBE": 1.14, "ωB97M-V on a cluster": 1.54}], "agreement": {"margin": 0.03, "all methods but CCSD(T) on a cluster and RPBE and ωB97M-V on a cluster": {"on_each_member's_sign": {"agree": 3, "disagree": 0}, "on_each_pair's_order": {"agree": 2, "disagree": 1}}, "all methods": {"on_each_member's_sign": {"agree": 3, "disagree": 0}, "on_each_pair's_order": {"agree": 2, "disagree": 1}}, "HSE06-D3(BJ) against r²SCAN+rVV10": {"on_each_member's_sign": {"agree": 3, "disagree": 0}, "on_each_pair's_order": {"agree": 2, "disagree": 1}, "mean_difference": -0.17, "mean_absolute_difference_as_percent_of_the_mean_size": 12.7, "mean_absolute_difference_in_changes_between_members_as_percent_of_their_mean_size": 38.3}, "rev-vdW-DF2 against r²SCAN+rVV10": {"on_each_member's_sign": {"agree": 3, "disagree": 0}, "on_each_pair's_order": {"agree": 2, "disagree": 0, "too_close_to_tell": 1}, "mean_difference": -0.187, "mean_absolute_difference_as_percent_of_the_mean_size": 14.0, "mean_absolute_difference_in_changes_between_members_as_percent_of_their_mean_size": 20.0}, "CCSD(T) on a cluster against r²SCAN+rVV10": {"on_each_member's_sign": {"agree": 3, "disagree": 0}, "on_each_pair's_order": {"agree": 2, "disagree": 1}, "mean_difference": -0.1, "mean_absolute_difference_as_percent_of_the_mean_size": 12.0, "mean_absolute_difference_in_changes_between_members_as_percent_of_their_mean_size": 51.7}, "RPBE against r²SCAN+rVV10": {"on_each_member's_sign": {"agree": 3, "disagree": 0}, "on_each_pair's_order": {"agree": 2, "disagree": 1}, "mean_difference": -0.313, "mean_absolute_difference_as_percent_of_the_mean_size": 23.4, "mean_absolute_difference_in_changes_between_members_as_percent_of_their_mean_size": 90.0}, "ωB97M-V on a cluster against r²SCAN+rVV10": {"on_each_member's_sign": {"agree": 3, "disagree": 0}, "on_each_pair's_order": {"agree": 2, "disagree": 1}, "mean_difference": -0.0867, "mean_absolute_difference_as_percent_of_the_mean_size": 9.5, "mean_absolute_difference_in_changes_between_members_as_percent_of_their_mean_size": 36.7}}}, {"quantity": "the saddle's energy from the gas, in eV", "methods_and_checks": ["Plane-wave PAW DFT on slabs in VASP 6.6.1, with no zero-point terms. A learned potential proposed the structures, r²SCAN+rVV10 converged them, and any other method is a single point on those. This sort of step missed our check against measurements. Against 4 measured apparent activation energies, of silanes with silica's OH and of water with Al–CH₃, with zero-point terms added, r²SCAN+rVV10 was off by 0.27 eV on average (31% of their mean size), and too low in 2. On the same structures the error was 0.26 eV (30%) in HSE06-D3(BJ), 0.28 eV (33%) in rev-vdW-DF2, 0.48 eV (56%) in RPBE. Of 5 differences over 0.3 eV between those cases, r²SCAN+rVV10 had the right sign in 3, and was off by 0.45 eV (55%) on average. One reference was measured in supercritical CO₂, and one is our slope through two measured rates. No barrier of a metal precursor, or on a nitride, was checked. As a rough test of energies, one molecule's ligand exchanges in r²SCAN+rVV10 released this share of a whole cycle's measured heat, which includes the film's condensation: 72% for Al₂O₃. These checks, and any counts of repeated searches, are from calculations in our DFT code, another code. On our DFT code's structures for 81 cases, VASP's barriers and energies differed from that code's by a mean 0.016 eV in r²SCAN+rVV10 (1.4% of their mean size), by 0.009 eV or less in HSE06-D3(BJ) and RPBE (under 1%), and by 0.031 eV in rev-vdW-DF2 (3%). In the 38 quickest of 64 cases that were repeated whole, r²SCAN+rVV10's values differed by a median 0.013 eV (1%). But three of those searches ended with another path or site, and had values up to fourfold, or 1.5 eV, apart. RPBE has no dispersion term, so can put a state that dispersion binds, as it does a large adsorbed molecule, far too high. The methods' agreement is therefore also counted without it. A value “on a cluster” is a hybrid's on the slab, corrected to the named method on a cluster that is cut from it, and so isn't independent of that hybrid's."], "members": [{"member": "Ge", "r²SCAN+rVV10": -0.55, "CCSD(T) on a cluster": -0.28, "HSE06-D3(BJ)": -0.46, "rev-vdW-DF2": -0.44, "RPBE": 0.39, "ωB97M-V on a cluster": -0.38}, {"member": "Si", "r²SCAN+rVV10": 0.27, "CCSD(T) on a cluster": 0.56, "HSE06-D3(BJ)": 0.31, "rev-vdW-DF2": 0.3, "RPBE": 1.08, "ωB97M-V on a cluster": 0.38}, {"member": "Ti", "r²SCAN+rVV10": 0.15, "CCSD(T) on a cluster": 0.1, "HSE06-D3(BJ)": 0.09, "rev-vdW-DF2": 0.28, "RPBE": 0.99, "ωB97M-V on a cluster": 0.19}], "agreement": {"margin": 0.03, "all methods but CCSD(T) on a cluster and RPBE and ωB97M-V on a cluster": {"on_each_member's_sign": {"agree": 3, "disagree": 0}, "on_each_pair's_order": {"agree": 2, "disagree": 0, "too_close_to_tell": 1}}, "all methods": {"on_each_member's_sign": {"agree": 2, "disagree": 1}, "on_each_pair's_order": {"agree": 2, "disagree": 0, "too_close_to_tell": 1}}, "HSE06-D3(BJ) against r²SCAN+rVV10": {"on_each_member's_sign": {"agree": 3, "disagree": 0}, "on_each_pair's_order": {"agree": 3, "disagree": 0}, "mean_difference": 0.0233, "mean_absolute_difference_as_percent_of_the_mean_size": 19.6, "mean_absolute_difference_in_changes_between_members_as_percent_of_their_mean_size": 18.3}, "rev-vdW-DF2 against r²SCAN+rVV10": {"on_each_member's_sign": {"agree": 3, "disagree": 0}, "on_each_pair's_order": {"agree": 2, "disagree": 0, "too_close_to_tell": 1}, "mean_difference": 0.09, "mean_absolute_difference_as_percent_of_the_mean_size": 27.8, "mean_absolute_difference_in_changes_between_members_as_percent_of_their_mean_size": 12.2}, "CCSD(T) on a cluster against r²SCAN+rVV10": {"on_each_member's_sign": {"agree": 3, "disagree": 0}, "on_each_pair's_order": {"agree": 3, "disagree": 0}, "mean_difference": 0.17, "mean_absolute_difference_as_percent_of_the_mean_size": 62.9, "mean_absolute_difference_in_changes_between_members_as_percent_of_their_mean_size": 41.5}, "RPBE against r²SCAN+rVV10": {"on_each_member's_sign": {"agree": 2, "disagree": 1}, "on_each_pair's_order": {"agree": 3, "disagree": 0}, "mean_difference": 0.863, "mean_absolute_difference_as_percent_of_the_mean_size": 267.0, "mean_absolute_difference_in_changes_between_members_as_percent_of_their_mean_size": 15.9}, "ωB97M-V on a cluster against r²SCAN+rVV10": {"on_each_member's_sign": {"agree": 3, "disagree": 0}, "on_each_pair's_order": {"agree": 3, "disagree": 0}, "mean_difference": 0.107, "mean_absolute_difference_as_percent_of_the_mean_size": 33.0, "mean_absolute_difference_in_changes_between_members_as_percent_of_their_mean_size": 15.9}}}, {"quantity": "the adsorption energy, in eV", "methods_and_checks": ["Plane-wave PAW DFT on slabs in VASP 6.6.1, with no zero-point terms. A learned potential proposed the structures, r²SCAN+rVV10 converged them, and any other method is a single point on those. This sort of step missed our check against measurements. Against 4 measured apparent activation energies, of silanes with silica's OH and of water with Al–CH₃, with zero-point terms added, r²SCAN+rVV10 was off by 0.27 eV on average (31% of their mean size), and too low in 2. On the same structures the error was 0.26 eV (30%) in HSE06-D3(BJ), 0.28 eV (33%) in rev-vdW-DF2, 0.48 eV (56%) in RPBE. Of 5 differences over 0.3 eV between those cases, r²SCAN+rVV10 had the right sign in 3, and was off by 0.45 eV (55%) on average. One reference was measured in supercritical CO₂, and one is our slope through two measured rates. No barrier of a metal precursor, or on a nitride, was checked. As a rough test of energies, one molecule's ligand exchanges in r²SCAN+rVV10 released this share of a whole cycle's measured heat, which includes the film's condensation: 72% for Al₂O₃. These checks, and any counts of repeated searches, are from calculations in our DFT code, another code. On our DFT code's structures for 81 cases, VASP's barriers and energies differed from that code's by a mean 0.016 eV in r²SCAN+rVV10 (1.4% of their mean size), by 0.009 eV or less in HSE06-D3(BJ) and RPBE (under 1%), and by 0.031 eV in rev-vdW-DF2 (3%). In the 38 quickest of 64 cases that were repeated whole, r²SCAN+rVV10's values differed by a median 0.013 eV (1%). But three of those searches ended with another path or site, and had values up to fourfold, or 1.5 eV, apart. RPBE has no dispersion term, so can put a state that dispersion binds, as it does a large adsorbed molecule, far too high. The methods' agreement is therefore also counted without it. A value “on a cluster” is a hybrid's on the slab, corrected to the named method on a cluster that is cut from it, and so isn't independent of that hybrid's."], "members": [{"member": "Ge", "r²SCAN+rVV10": -1.58, "CCSD(T) on a cluster": -1.33, "HSE06-D3(BJ)": -1.42, "rev-vdW-DF2": -1.35, "RPBE": -0.46, "ωB97M-V on a cluster": -1.43}, {"member": "Si", "r²SCAN+rVV10": -0.82, "CCSD(T) on a cluster": -0.63, "HSE06-D3(BJ)": -0.77, "rev-vdW-DF2": -0.69, "RPBE": 0.15, "ωB97M-V on a cluster": -0.78}, {"member": "Ti", "r²SCAN+rVV10": -1.27, "CCSD(T) on a cluster": -1.33, "HSE06-D3(BJ)": -1.23, "rev-vdW-DF2": -1.01, "RPBE": -0.14, "ωB97M-V on a cluster": -1.25}], "agreement": {"margin": 0.03, "all methods but CCSD(T) on a cluster and RPBE and ωB97M-V on a cluster": {"on_each_member's_sign": {"agree": 3, "disagree": 0}, "on_each_pair's_order": {"agree": 3, "disagree": 0}}, "all methods": {"on_each_member's_sign": {"agree": 2, "disagree": 1}, "on_each_pair's_order": {"agree": 2, "disagree": 0, "too_close_to_tell": 1}}, "HSE06-D3(BJ) against r²SCAN+rVV10": {"on_each_member's_sign": {"agree": 3, "disagree": 0}, "on_each_pair's_order": {"agree": 3, "disagree": 0}, "mean_difference": 0.0833, "mean_absolute_difference_as_percent_of_the_mean_size": 6.8, "mean_absolute_difference_in_changes_between_members_as_percent_of_their_mean_size": 15.8}, "rev-vdW-DF2 against r²SCAN+rVV10": {"on_each_member's_sign": {"agree": 3, "disagree": 0}, "on_each_pair's_order": {"agree": 3, "disagree": 0}, "mean_difference": 0.207, "mean_absolute_difference_as_percent_of_the_mean_size": 16.9, "mean_absolute_difference_in_changes_between_members_as_percent_of_their_mean_size": 17.1}, "CCSD(T) on a cluster against r²SCAN+rVV10": {"on_each_member's_sign": {"agree": 3, "disagree": 0}, "on_each_pair's_order": {"agree": 2, "disagree": 0, "too_close_to_tell": 1}, "mean_difference": 0.127, "mean_absolute_difference_as_percent_of_the_mean_size": 13.6, "mean_absolute_difference_in_changes_between_members_as_percent_of_their_mean_size": 40.8}, "RPBE against r²SCAN+rVV10": {"on_each_member's_sign": {"agree": 2, "disagree": 1}, "on_each_pair's_order": {"agree": 3, "disagree": 0}, "mean_difference": 1.07, "mean_absolute_difference_as_percent_of_the_mean_size": 87.7, "mean_absolute_difference_in_changes_between_members_as_percent_of_their_mean_size": 21.1}, "ωB97M-V on a cluster against r²SCAN+rVV10": {"on_each_member's_sign": {"agree": 3, "disagree": 0}, "on_each_pair's_order": {"agree": 3, "disagree": 0}, "mean_difference": 0.07, "mean_absolute_difference_as_percent_of_the_mean_size": 5.7, "mean_absolute_difference_in_changes_between_members_as_percent_of_their_mean_size": 17.1}}}, {"quantity": "the reaction energy, in eV", "methods_and_checks": ["Plane-wave PAW DFT on slabs in VASP 6.6.1, with no zero-point terms. A learned potential proposed the structures, r²SCAN+rVV10 converged them, and any other method is a single point on those. This sort of step missed our check against measurements. Against 4 measured apparent activation energies, of silanes with silica's OH and of water with Al–CH₃, with zero-point terms added, r²SCAN+rVV10 was off by 0.27 eV on average (31% of their mean size), and too low in 2. On the same structures the error was 0.26 eV (30%) in HSE06-D3(BJ), 0.28 eV (33%) in rev-vdW-DF2, 0.48 eV (56%) in RPBE. Of 5 differences over 0.3 eV between those cases, r²SCAN+rVV10 had the right sign in 3, and was off by 0.45 eV (55%) on average. One reference was measured in supercritical CO₂, and one is our slope through two measured rates. No barrier of a metal precursor, or on a nitride, was checked. As a rough test of energies, one molecule's ligand exchanges in r²SCAN+rVV10 released this share of a whole cycle's measured heat, which includes the film's condensation: 72% for Al₂O₃. These checks, and any counts of repeated searches, are from calculations in our DFT code, another code. On our DFT code's structures for 81 cases, VASP's barriers and energies differed from that code's by a mean 0.016 eV in r²SCAN+rVV10 (1.4% of their mean size), by 0.009 eV or less in HSE06-D3(BJ) and RPBE (under 1%), and by 0.031 eV in rev-vdW-DF2 (3%). In the 38 quickest of 64 cases that were repeated whole, r²SCAN+rVV10's values differed by a median 0.013 eV (1%). But three of those searches ended with another path or site, and had values up to fourfold, or 1.5 eV, apart. RPBE has no dispersion term, so can put a state that dispersion binds, as it does a large adsorbed molecule, far too high. The methods' agreement is therefore also counted without it. A value “on a cluster” is a hybrid's on the slab, corrected to the named method on a cluster that is cut from it, and so isn't independent of that hybrid's."], "members": [{"member": "Ge", "r²SCAN+rVV10": -0.37, "CCSD(T) on a cluster": -0.48, "HSE06-D3(BJ)": -0.49, "rev-vdW-DF2": -0.36, "RPBE": 0.02, "ωB97M-V on a cluster": -0.46}, {"member": "Si", "r²SCAN+rVV10": 0.23, "CCSD(T) on a cluster": 0.19, "HSE06-D3(BJ)": 0.09, "rev-vdW-DF2": 0.2, "RPBE": 0.56, "ωB97M-V on a cluster": 0.13}, {"member": "Ti", "note": "In RPBE another of its products lies lower.", "r²SCAN+rVV10": 0.31, "HSE06-D3(BJ)": 0.13, "rev-vdW-DF2": 0.49, "RPBE": 1.29}], "agreement": {"margin": 0.03, "all methods but CCSD(T) on a cluster and RPBE and ωB97M-V on a cluster": {"on_each_member's_sign": {"agree": 3, "disagree": 0}, "on_each_pair's_order": {"agree": 3, "disagree": 0}}, "all methods": {"on_each_member's_sign": {"agree": 2, "disagree": 0, "too_close_to_tell": 1}, "on_each_pair's_order": {"agree": 3, "disagree": 0}}, "HSE06-D3(BJ) against r²SCAN+rVV10": {"on_each_member's_sign": {"agree": 3, "disagree": 0}, "on_each_pair's_order": {"agree": 3, "disagree": 0}, "mean_difference": -0.147, "mean_absolute_difference_as_percent_of_the_mean_size": 48.4, "mean_absolute_difference_in_changes_between_members_as_percent_of_their_mean_size": 8.8}, "rev-vdW-DF2 against r²SCAN+rVV10": {"on_each_member's_sign": {"agree": 3, "disagree": 0}, "on_each_pair's_order": {"agree": 3, "disagree": 0}, "mean_difference": 0.0533, "mean_absolute_difference_as_percent_of_the_mean_size": 24.2, "mean_absolute_difference_in_changes_between_members_as_percent_of_their_mean_size": 30.9}, "RPBE against r²SCAN+rVV10": {"on_each_member's_sign": {"agree": 2, "disagree": 0, "too_close_to_tell": 1}, "on_each_pair's_order": {"agree": 3, "disagree": 0}, "mean_difference": 0.567, "mean_absolute_difference_as_percent_of_the_mean_size": 186.8, "mean_absolute_difference_in_changes_between_members_as_percent_of_their_mean_size": 95.6}, "CCSD(T) on a cluster against r²SCAN+rVV10": {"on_each_member's_sign": {"agree": 2, "disagree": 0}, "on_each_pair's_order": {"agree": 1, "disagree": 0}, "mean_difference": -0.075, "mean_absolute_difference_as_percent_of_the_mean_size": 25.0, "mean_absolute_difference_in_changes_between_members_as_percent_of_their_mean_size": 11.7}, "ωB97M-V on a cluster against r²SCAN+rVV10": {"on_each_member's_sign": {"agree": 2, "disagree": 0}, "on_each_pair's_order": {"agree": 1, "disagree": 0}, "mean_difference": -0.095, "mean_absolute_difference_as_percent_of_the_mean_size": 31.7, "mean_absolute_difference_in_changes_between_members_as_percent_of_their_mean_size": 1.7}}}]}